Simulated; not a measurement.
{"material": "PtSn", "family": "alloyed compounds of solder joints and wire bonds", "design": {"compound": "PtSn", "pad_additive": "none", "pad_percent": 30, "solder_additive": "none", "solder_percent": 50}, "formula": "PtSn", "started_from": "a measured structure of the plain compound (Durussel et al., Journal of Alloys and Compounds 215, 175, 1994; Crystallography Open Database 1539840)", "space_group_of_that_start": "P6_3/mmc", "method": "r²SCAN, at 0 K, with the cell and atoms relaxed and without spin–orbit coupling", "check_against_measurements": {"summary": "For plain compounds the change of volume passed its check against diffraction, where differences between two missed by 1.6 percentage points (root mean square, 106 crystals), or 2.1 for those of Fe and Co (19). So did an additive's effect on it in alloys without Fe or Co, missing by 0.8 in 10 series. The heat was compared with calorimetry on 52 crystals, and on 11 additions, whose effects it missed by 3.7 kJ for each mole of atoms, against a bar of 2.5, and the energy above rivals is unchecked.", "properties": {"change of volume": {"bar": "missed, with an error in an additive's effect of 1.01 percentage points in alloys with Fe or Co, the only ones that missed, against a bar of 1 and 1.7 for predicting no change", "least_change_taken_as_resolved": "2.2 percentage points"}, "heat of reaction": {"bar": "missed, with an error in a change of 11 kJ for each mole of atoms, against a bar of 8 and 27 for predicting no change", "least_change_taken_as_resolved": "11.1 kJ/mol of atoms"}}}, "warnings": "The compound is in the lowest of the ordered structures that were tried, which isn't always the one that is known, and it may form only when hot or under pressure. Most measured compounds of Cu, Ni, Fe and Co give out more heat than is calculated, so a positive heat needn't mean that one doesn't form. The rivals are the elements and a list of binary compounds, calculated in the same way, with no solid solutions or ternary compounds. Phonons aren't tested.", "volume_change_on_forming_from_the_solid_elements_percent": -5.33, "heat_of_formation_kJ_per_mole_of_atoms": -64.6, "energy_above_its_rivals_kJ_per_mole_of_atoms": -12.4, "rivals_lowest_mixture_by_shares_of_the_atoms": {"Pt2Sn3": 0.714, "Pt3Sn": 0.286}, "largest_move_of_an_atom_on_relaxing_angstrom": 0.0, "largest_strain_of_the_cells_shape_percent": 0.2, "passes_the_test_of_stability": true, "test_of_stability": "On relaxing, no atom moves by over 0.6 Å and the cell's shape strains by at most 12%. The crystal also lies at most 5 kJ for each mole of atoms above its rivals, or, if the compound without additives already lies above its own rivals, at most 5 kJ more than that.", "volume_cubic_angstrom_per_atom": 20.285, "density_g_per_cm3": 12.844, "structure_before_relaxing": {"cell_angstrom": [[4.108, 0.0, 0.0], [-2.054, 3.5576, 0.0], [0.0, 0.0, 5.45]], "symbols": ["Pt", "Pt", "Sn", "Sn"], "fractional_positions": [[0.0, 0.0, 0.0], [0.0, 0.0, 0.5], [0.33333, 0.66667, 0.25], [0.66667, 0.33333, 0.75]]}, "structure_after_relaxing": {"cell_angstrom": [[4.1367, 0.0, 0.0], [-2.0684, 3.5825, 0.0], [0.0, 0.0, 5.4751]], "symbols": ["Pt", "Pt", "Sn", "Sn"], "fractional_positions": [[0.0, 0.0, 0.0], [0.0, 0.0, 0.5], [0.33333, 0.66667, 0.25], [0.66667, 0.33333, 0.75]]}, "unused_percentage": "Where the design's additive is \"none\", nothing is added, and the percentage beside it has no effect.", "run_times": ["r²SCAN relaxation of the cell, 2 runs (4 atoms): 21 to 23 s each on 4 vCPUs (AMD EPYC).", "r²SCAN bands in the DFT code (4 atoms): 7 s on 16 vCPUs (AMD EPYC)."]}